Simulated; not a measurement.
{"formula": "YCu4ZnGa2", "space_group": "R-3m", "property": "orbital make-up of the electronic states", "method": {"name": "r²SCAN, with Löwdin's projections of the states", "program": "our DFT code", "known_error": "In our tests on 61 crystals, our DFT code and VASP agreed within 0.05 eV on a centre and 1 point on a share nine times in ten, but another choice of orbitals often changes a share by 10 to 60% of itself, and typically moves a centre by 0.1 eV, or by 0.3 for an early metal's d and 0.7 for a metal's p."}, "notes": ["Our DFT code projects the states on free atoms' orbitals, made orthogonal by Löwdin's method, and our own script averages over energy, so counts and shares are approximate.", "A shell's centre is the mean energy of the middle 80% of its filled states, over all its element's atoms, and its marks are the means around their 10% and 90% points. Its count includes its share of the bonds, so a formally empty shell has one too.", "In our tests against measurement (in arXiv:1505.05245 and arXiv:2007.11150), r²SCAN put the d states of Zn and Cd 1.6 to 3.2 eV too high.", "Energies are from the Fermi level, and states are counted down to −12 eV, or −17 for Y 4d, Zn 3d, Ga 4s and Ga 4p. A shell may have gaps between its marks, so its centre is a mean and needn't be a level. Weight in a distant band can pull a mark far out, and the centre too.", "Densities of states are of both spins, and are converged to about 5%, except beside narrow peaks and in dips. Those at the Fermi level are averaged over about 0.1 eV, so beside a steep edge they take in its tail.", "The rest of the states lies in shells that aren't named, such as most elements' outer s, or in no orbital, as between the atoms. Most metals' empty p shells aren't projected on, so their neighbours' counts and shares take in part of that weight.", "The d shell of Y is wide enough to take in part of the neighbours' states, so its weight in the filled states and at the Fermi level can be too high."], "values": {"filled_shells": {"Y 4d": {"electrons_per_atom": 2.2, "centre_eV": -2.05, "lower_mark_eV": -6.0, "upper_mark_eV": -0.2}, "Cu 3d": {"electrons_per_atom": 9.7, "centre_eV": -3.4, "lower_mark_eV": -4.4, "upper_mark_eV": -2.6}, "Zn 3d": {"electrons_per_atom": 10.0, "centre_eV": -7.81, "lower_mark_eV": -8.1, "upper_mark_eV": -7.1}, "Ga 4s": {"electrons_per_atom": 1.3, "centre_eV": -6.92, "lower_mark_eV": -9.3, "upper_mark_eV": -2.0}, "Ga 4p": {"electrons_per_atom": 2.9, "centre_eV": -3.17, "lower_mark_eV": -6.8, "upper_mark_eV": -0.6}}, "states_at_the_fermi_level_per_eV_per_atom": 0.38, "mean_states_per_eV_per_atom_in_ranges_from_the_fermi_level": {"−1.5 to 0 eV": 0.41, "−0.3 to 0 eV": 0.39, "0 to 0.3 eV": 0.35, "0 to 1.5 eV": 0.3}, "shares_at_the_fermi_level_percent": {"Ga 4p": 34, "Y 4d": 30, "Cu 3d": 14, "Ga 4s": 2, "the rest": 19}, "states_at_the_fermi_level_per_eV_per_atom_of_its_element": {"Y 4d": 0.91, "Cu 3d": 0.11, "Zn 3d": 0.01, "Ga 4s": 0.037, "Ga 4p": 0.52}}, "structure": {"cell": {"a": 4.115, "c": 24.87}, "sites": [["Y", "3a", 0, 0, 0], ["Cu", "6c", 0, 0, 0.1333], ["Cu", "6c", 0, 0, 0.4043], ["Zn", "3b", 0, 0, 0.5], ["Ga", "6c", 0, 0, 0.2454]], "relaxed_in": "r²SCAN", "starting_structure": "a calculated one from the Alexandria database"}, "ground_state": {"method": "r²SCAN", "program": "our DFT code", "energy_above_hull_meV_per_atom": 101, "magnetic_order": "none"}, "notes_on_the_results": {"notes": ["Within 1.5 eV of the Fermi level the density of states, per eV and atom and averaged over about 0.1 eV, is highest (0.46) at −1.30 eV. Within 1.5 eV of the Fermi level it is lowest (0.21) at the upper end of that range."]}, "run_times": {"this_property": ["Our DFT code, r²SCAN single point with density of states (8 atoms, 10×10×10 k-mesh, 19×19×19 k-mesh for the density of states): 29 s on 16 vCPUs (AMD EPYC)."]}}